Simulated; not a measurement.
{"material": "amorphous HfSiO₄", "defect": "In in place of Si", "method": "These results are calculated by density functional theory, in the hybrid HSE06 unless a key names another functional. The film is modelled by 6 periodic cells, with no surface, which were chosen from 8 for a low energy, a wide gap and few dangling bonds. First the learned potential PET-MAD-S 1.6 quenched them from the melt at about 70 K/ps, with springs to keep hot anions from pairing. r²SCAN then aged each by keeping whichever of over 100 local disturbances lowered it, and r²SCAN+rVV10 relaxed it to zero stress. Plain r²SCAN then relaxed its atoms once more. Each site is a random Si atom of a cell. The film only relaxes about the defect, and isn't melted or annealed with it, so an impurity that was there during growth may be bonded otherwise. Our plane-wave PAW DFT code relaxed each charge at fixed volume and spin, first in r²SCAN (500 eV) from distorted starts and from the neighbouring charges' structures, and then in HSE06 (450 eV) from the best of those, at Γ. Spin–orbit coupling and zero-point motion are left out. Charged cells have Kumagai and Oba's correction, and vertical levels that of Gake et al., both in our own code, with the film's dielectric constants from perturbation theory in r²SCAN, at Γ in one to three of its cells.", "known_error": "In our tests, mostly on vacancies, H and main-group guests in oxides and nitrides, a site's thermodynamic level in HSE06 moved by 0.05 eV in VASP at the same structures (root mean square), by 0.2 in a cell four times as large, and by 0.2 with 60% more starts, which moved a mean of six sites by 0.1. Most hardly moved, and a few by 1 eV or more. Those starts moved HSE06's vertical levels by 0.4 eV, and formation energies in both HSE06 and r²SCAN by 0.2, apart from two sites in Si₃N₄. Where we compared them, HSE06's gaps of such cells lay from about 1.5 eV under measured ones (SiO₂ and AlN) to about 1 over (Nb₂O₅), so whether a level near an edge is in a real film's gap isn't settled.", "check_against_measurements": "In HSE06, eleven vertical levels in amorphous oxides were 0.9 eV from measured absorption, photoemission and detrapping energies (root mean square), which misses our bar of 0.6, though an absorption also has the attraction that these leave out. The error in a change was 1.2 eV, against 2.1 for predicting none. HSE06's thermodynamic levels in two silicate glasses failed against redox potentials in melts: under 80% of pairs were in order, and changes were worse than predicting none. A melt compensates each charge and these cells don't, and the errors follow the defect's charge, by about 1 eV for each unit.", "definitions": "A level is the Fermi level at which two relaxed charges are equal in energy, whatever barrier lies between them. A vertical level keeps the atoms of its first charge, and has no attraction between electron and hole. Each method's edges are its own highest filled and lowest empty levels of the same cell with nothing added. They can be tail states, and they and the film's own traps can lie on the miscoordinated atoms that a fast quench leaves. U is the level at which a charge gains an electron less that at which it loses one. It is given only at sites where every carrier is on or beside the defect, and the spin on the In changes in both steps with no bond between anions made or broken, so its mean needn't be the difference of the mean levels. A carrier counts as spread if under about half of it lies in a sphere of 15 atoms' volume. So small a cell can't hold a shallow, hydrogen-like state. A state with no unpaired electron is spin-restricted. Each method has its own state of each charge, which is the lowest that it found, except that one with a spread carrier has to be 0.7 eV lower to count, and one with a carrier trapped elsewhere 0.5 eV. Charges that weren't tried can be lower, as the film itself can trap further carriers. A bond is any contact within 0.45 Å of the covalent radii's sum that no third atom bridges at over 80°. Formation energies have the Fermi level at the method's own valence edge, and exchange atoms with tetragonal In and Si. They leave out what the glass itself gained, where undoing the defect shows a gain. If the In held all the change, its formal valence would be the charge plus 4. An atom's spin or share is that in its Voronoi cell.", "charges_tried": ["0", "−1", "−2", "−3"], "site": "3 of 6", "place_angstrom": [5.02, 5.05, 10.07], "bonds_of_the_Si_that_was_there_in_r2scan": "O at 1.61, O at 1.62, O at 1.63, O at 1.64 Å", "the_host_cells_atoms_by_number_of_bonds_in_r2scan": {"Hf": {"5": 3, "6": 9, "7": 6}, "O": {"2": 35, "3": 35, "4": 2}, "Si": {"4": 18}}, "structure_before_relaxing_made_from_the_r2scan_host": {"lattice_angstrom": [[11.518, -0.113, 0.34], [-0.113, 11.461, 0.199], [0.34, 0.199, 11.289]], "positions_angstrom": {"Hf1": [7.66, 9.2, 2.18], "Hf2": [6.88, 6.23, 3.73], "Hf3": [9.66, 10.24, 7.6], "Hf4": [7.88, 3.55, 4.8], "Hf5": [10.28, 5.76, 9.98], "Hf6": [1.87, 8.16, 2.47], "Hf7": [10.61, 1.58, 5.61], "Hf8": [9.3, 8.92, 10.45], "Hf9": [7.27, 6.75, 11.38], "Hf10": [7.3, 0.22, 5.04], "Hf11": [2.53, 3.62, 5.85], "Hf12": [1.2, 1.51, 1.29], "Hf13": [2.42, 6.29, 8.42], "Hf14": [11.29, 7.45, 7.28], "Hf15": [5.84, 5.38, 6.86], "Hf16": [1.48, 0.86, 7.5], "Hf17": [9.59, 0.59, 2.69], "Hf18": [4.98, 1.98, 6.75], "O19": [6.54, 9.59, 6.0], "O20": [5.34, 0.03, 6.17], "O21": [5.98, 5.49, 8.83], "O22": [7.21, 1.67, 10.68], "O23": [5.86, 9.75, 2.57], "O24": [10.62, 7.07, 11.47], "O25": [10.53, 7.1, 2.91], "O26": [0.44, 6.56, 8.76], "O27": [6.72, 6.99, 5.91], "O28": [11.37, 9.42, 6.47], "O29": [9.76, 3.47, 5.84], "O30": [6.53, 2.09, 5.36], "O31": [7.47, 4.14, 2.76], "O32": [2.27, 10.68, 8.38], "O33": [4.5, 3.94, 6.6], "O34": [4.78, 9.69, 8.24], "O35": [9.92, 5.5, 7.9], "O36": [4.1, 11.14, 3.84], "O37": [10.92, 6.75, 5.5], "O38": [9.6, 9.0, 1.24], "O39": [0.94, 3.48, 1.36], "O40": [8.79, 10.44, 9.35], "O41": [4.07, 6.64, 6.83], "O42": [8.59, 7.06, 9.86], "O43": [3.47, 5.2, 9.66], "O44": [3.64, 10.18, 10.57], "O45": [4.86, 0.98, 9.79], "O46": [3.94, 9.11, 5.83], "O47": [4.98, 6.28, 3.23], "O48": [0.95, 9.36, 3.75], "O49": [2.9, 8.11, 9.14], "O50": [2.88, 7.24, 4.4], "O51": [5.47, 6.03, 11.29], "O52": [6.28, 4.71, 4.91], "O53": [9.72, 2.86, 8.24], "O54": [4.51, 0.02, 1.01], "O55": [0.67, 8.42, 0.95], "O56": [7.76, 8.18, 4.07], "O57": [0.88, 2.35, 5.79], "O58": [3.36, 9.27, 2.07], "O59": [7.47, 6.99, 1.95], "O60": [11.11, 0.34, 1.5], "O61": [1.78, 7.71, 6.72], "O62": [3.01, 4.6, 4.2], "O63": [3.63, 1.87, 4.95], "O64": [3.06, 2.02, 7.4], "O65": [8.87, 5.54, 4.36], "O66": [5.37, 3.51, 10.48], "O67": [1.83, 4.95, 7.04], "O68": [8.08, 4.77, 0.2], "O69": [8.18, 10.69, 3.71], "O70": [2.5, 6.3, 2.16], "O71": [0.56, 1.94, 8.87], "O72": [9.82, 1.42, 10.4], "O73": [8.67, 0.18, 6.36], "O74": [10.49, 8.63, 8.75], "O75": [10.81, 3.91, 10.33], "O76": [2.63, 1.03, 11.13], "O77": [8.84, 8.62, 6.59], "O78": [10.95, 2.26, 3.45], "O79": [10.83, 11.32, 4.65], "O80": [7.52, 8.84, 11.43], "O81": [8.19, 11.25, 1.25], "O82": [11.07, 0.33, 7.19], "O83": [8.67, 1.66, 4.22], "O84": [1.79, 11.28, 5.4], "O85": [9.98, 4.26, 1.9], "O86": [8.54, 2.22, 1.32], "O87": [6.26, 2.34, 8.23], "O88": [11.47, 4.84, 3.86], "O89": [7.74, 4.32, 6.9], "O90": [2.12, 1.01, 2.9], "Si91": [3.19, 7.68, 5.93], "Si92": [7.57, 8.34, 5.68], "Si93": [10.4, 6.05, 4.17], "Si94": [11.27, 3.71, 2.73], "Si95": [9.3, 4.13, 7.3], "Si96": [10.69, 7.78, 1.45], "Si97": [8.47, 3.89, 1.51], "Si98": [5.95, 2.17, 9.79], "Si99": [3.33, 9.64, 9.08], "Si100": [4.42, 10.41, 2.42], "Si101": [5.05, 9.92, 6.68], "Si102": [3.41, 5.94, 3.43], "Si103": [0.46, 10.37, 4.87], "Si104": [4.0, 0.22, 10.91], "Si105": [8.57, 1.3, 11.39], "Si106": [2.99, 0.63, 4.18], "Si107": [10.66, 2.5, 9.55], "In108": [5.02, 5.05, 10.07]}}, "gap_in_hse06_ev": 6.04, "gap_in_r2scan_ev": 4.88, "levels": [{"charges": "0/−1", "above_valence_edge_in_hse06_ev": 0.9, "below_conduction_edge_in_hse06_ev": 5.14, "above_valence_edge_in_r2scan_ev": 0.14, "notes_on_hse06": ["Here the spin changes on the atoms beside the In, and hardly on the In itself."]}, {"charges": "−1/−2", "above_valence_edge_in_hse06_ev": 3.62, "below_conduction_edge_in_hse06_ev": 2.42, "above_valence_edge_in_r2scan_ev": 2.73}, {"charges": "−2/−3", "above_valence_edge_in_hse06_ev": 3.78, "below_conduction_edge_in_hse06_ev": 2.26, "above_valence_edge_in_r2scan_ev": 2.96}], "vertical_levels": [{"from_charge": "0", "to_charge": "−1", "above_valence_edge_in_hse06_ev": 2.92, "below_conduction_edge_in_hse06_ev": 3.11}, {"from_charge": "−1", "to_charge": "−2", "above_valence_edge_in_hse06_ev": 5.48, "below_conduction_edge_in_hse06_ev": 0.56}, {"from_charge": "−2", "to_charge": "−1", "above_valence_edge_in_hse06_ev": 1.62, "below_conduction_edge_in_hse06_ev": 4.41}, {"from_charge": "−2", "to_charge": "−3", "above_valence_edge_in_hse06_ev": 5.16, "below_conduction_edge_in_hse06_ev": 0.88}, {"from_charge": "−3", "to_charge": "−2", "above_valence_edge_in_hse06_ev": 2.27, "below_conduction_edge_in_hse06_ev": 3.77}], "u_by_charge_in_hse06_ev": {"−2": 0.16}, "states_in_hse06": [{"charge": "0", "unpaired_electrons": 1, "carriers": "on or beside the defect", "lowest_of_the_charges_tried_at_fermi_levels": "below 0.90 eV", "formation_energy_in_r2scan_ev": 7.47, "bonds_of_the_added_In": "O at 1.95, O at 1.98, O at 1.99, O at 2.27 Å", "atoms_with_most_spin": [{"atom": "O21", "spin": 0.93, "from_the_added_atom_angstrom": 2.3, "bonds": "Hf at 2.12, In at 2.27 Å"}], "other_minima": [{"uncorrected_energy_over_this_in_hse06_ev": 0.51, "unpaired_electrons": 1, "carriers": "some trapped elsewhere in the film"}], "unpaired_electrons_tried_in_either_method": [1], "starts": {"HSE06": 3, "r²SCAN": 11}, "largest_force_ev_per_angstrom": 0.041, "relaxed_positions_of_atoms_that_moved_over_0.15_angstrom": {"Hf13": [2.28, 6.27, 8.37], "O22": [7.31, 1.45, 10.53], "O26": [0.31, 6.6, 8.63], "O35": [9.75, 5.42, 7.96], "O43": [2.86, 5.05, 9.71], "O45": [4.92, 0.8, 9.72], "O51": [5.46, 6.5, 11.39], "O66": [5.4, 3.14, 10.96], "O74": [10.55, 8.77, 8.74], "O87": [6.09, 2.52, 8.39], "Si98": [5.94, 2.05, 9.92], "In108": [4.6, 4.92, 10.58]}}, {"charge": "−1", "unpaired_electrons": 0, "lowest_of_the_charges_tried_at_fermi_levels": "above 0.90 eV and below 3.62 eV", "formation_energy_in_r2scan_ev": 7.61, "correction_included_in_hse06_ev": -0.22, "bonds_of_the_added_In": "O at 1.93, O at 2.03, O at 2.20, O at 2.21 Å", "unpaired_electrons_tried_in_either_method": [0], "starts": {"HSE06": 1, "r²SCAN": 11}, "largest_force_ev_per_angstrom": 0.032, "relaxed_positions_of_atoms_that_moved_over_0.15_angstrom": {"Hf2": [6.2, 5.65, 2.59], "Hf4": [8.12, 3.8, 4.53], "Hf5": [10.45, 5.52, 10.16], "Hf6": [1.51, 8.41, 2.34], "Hf8": [8.86, 8.84, 10.34], "Hf9": [7.02, 6.3, 10.23], "Hf10": [7.33, 0.37, 4.94], "Hf11": [2.45, 3.61, 6.06], "Hf12": [0.89, 1.41, 1.54], "Hf13": [2.45, 6.39, 8.57], "Hf15": [5.96, 5.53, 6.6], "Hf17": [9.05, 1.3, 2.29], "Hf18": [5.05, 2.14, 6.54], "O19": [6.63, 9.73, 5.99], "O20": [5.37, 0.13, 6.07], "O21": [6.27, 5.78, 8.54], "O22": [6.96, 0.84, 10.01], "O23": [5.7, 9.65, 2.4], "O24": [10.96, 6.31, 11.91], "O25": [10.73, 7.35, 3.01], "O27": [6.72, 7.19, 5.85], "O28": [11.45, 9.35, 6.6], "O29": [9.91, 3.61, 5.7], "O30": [6.62, 2.24, 5.19], "O31": [6.94, 3.9, 2.02], "O33": [4.56, 4.06, 6.27], "O34": [4.89, 9.89, 8.22], "O38": [9.25, 8.36, 1.01], "O39": [0.61, 3.37, 1.32], "O40": [8.51, 10.55, 9.18], "O42": [8.99, 6.86, 9.95], "O43": [2.92, 5.5, 10.25], "O44": [3.78, 10.41, 10.53], "O45": [4.44, 1.55, 10.1], "O47": [4.18, 5.36, 2.72], "O48": [1.04, 9.36, 3.93], "O49": [3.09, 8.23, 9.19], "O50": [3.13, 7.19, 4.44], "O51": [5.79, 5.97, 11.81], "O52": [6.41, 4.95, 4.47], "O53": [9.77, 2.78, 8.03], "O54": [4.37, 0.13, 1.1], "O55": [0.38, 8.54, 0.76], "O56": [8.15, 8.82, 4.14], "O57": [0.88, 2.34, 6.03], "O58": [3.15, 9.33, 2.0], "O59": [7.04, 7.32, 2.19], "O60": [10.66, 0.48, 1.64], "O62": [2.26, 4.68, 4.38], "O65": [8.9, 5.63, 4.08], "O66": [6.28, 3.23, 10.87], "O67": [1.98, 4.83, 7.44], "O68": [7.99, 4.54, -0.33], "O69": [7.71, 11.29, 3.22], "O70": [2.09, 6.46, 2.21], "O72": [9.67, 1.14, 10.04], "O74": [10.32, 8.76, 8.82], "O75": [10.72, 3.6, 10.32], "O76": [2.31, 0.85, 11.38], "O78": [11.43, 2.23, 3.8], "O79": [10.93, 11.25, 4.88], "O80": [7.01, 8.27, 10.37], "O81": [8.01, 10.4, 0.37], "O83": [8.82, 1.74, 4.31], "O84": [1.89, 11.26, 5.55], "O85": [9.52, 3.38, 2.6], "O86": [8.0, 1.94, 0.77], "O87": [6.0, 2.48, 8.25], "O88": [11.39, 4.98, 3.59], "O89": [7.84, 4.38, 6.64], "O90": [2.09, 0.78, 2.93], "Si92": [7.66, 8.45, 5.61], "Si94": [11.12, 3.56, 2.9], "Si95": [9.39, 4.14, 7.17], "Si96": [10.58, 7.51, 1.38], "Si97": [7.26, 3.35, 0.51], "Si99": [3.47, 9.77, 9.08], "Si102": [2.87, 5.85, 3.55], "Si103": [0.55, 10.37, 5.05], "Si104": [3.8, 0.4, 11.04], "Si105": [8.39, 0.19, 10.21], "Si107": [10.6, 2.3, 9.4], "In108": [3.77, 5.82, 11.95]}}, {"charge": "−2", "unpaired_electrons": 1, "carriers": "on or beside the defect", "lowest_of_the_charges_tried_at_fermi_levels": "above 3.62 eV and below 3.78 eV", "formation_energy_in_r2scan_ev": 10.34, "correction_included_in_hse06_ev": -0.04, "bonds_of_the_added_In": "O at 2.00, O at 2.14, O at 2.42 Å", "atoms_with_most_spin": [{"atom": "In108", "spin": 0.62}, {"atom": "O43", "spin": 0.1, "from_the_added_atom_angstrom": 2.0, "bonds": "Hf at 1.90, In at 2.00 Å"}], "unpaired_electrons_tried_in_either_method": [1], "starts": {"HSE06": 1, "r²SCAN": 16}, "largest_force_ev_per_angstrom": 0.016, "relaxed_positions_of_atoms_that_moved_over_0.15_angstrom": {"Hf1": [7.53, 9.18, 2.25], "Hf2": [6.06, 5.62, 2.56], "Hf4": [8.09, 3.82, 4.47], "Hf5": [10.47, 5.51, 10.15], "Hf6": [1.47, 8.47, 2.25], "Hf8": [8.85, 8.79, 10.32], "Hf9": [7.02, 6.25, 10.25], "Hf10": [7.32, 0.37, 4.95], "Hf11": [2.43, 3.64, 6.07], "Hf12": [0.86, 1.41, 1.55], "Hf13": [2.52, 6.38, 8.63], "Hf15": [5.98, 5.52, 6.61], "Hf17": [9.04, 1.27, 2.32], "Hf18": [5.03, 2.15, 6.54], "O19": [6.61, 9.74, 5.99], "O21": [6.32, 5.7, 8.55], "O22": [6.94, 0.78, 10.0], "O23": [5.68, 9.72, 2.34], "O24": [10.92, 6.25, 11.93], "O25": [10.65, 7.36, 3.01], "O27": [6.69, 7.2, 5.89], "O28": [11.48, 9.33, 6.6], "O29": [9.91, 3.6, 5.67], "O30": [6.59, 2.23, 5.18], "O31": [6.91, 3.85, 2.08], "O33": [4.55, 4.08, 6.29], "O34": [4.91, 9.9, 8.26], "O35": [10.05, 5.4, 7.9], "O38": [9.16, 8.28, 1.0], "O39": [0.5, 3.35, 1.28], "O40": [8.52, 10.52, 9.16], "O41": [4.15, 6.66, 7.07], "O42": [8.98, 6.81, 9.94], "O43": [3.15, 5.48, 10.17], "O44": [3.76, 10.44, 10.54], "O45": [4.42, 1.56, 10.08], "O46": [3.99, 9.12, 5.99], "O47": [4.09, 5.35, 2.68], "O48": [1.04, 9.36, 3.9], "O49": [3.03, 8.27, 9.18], "O50": [3.42, 7.09, 4.55], "O51": [5.83, 5.74, 11.79], "O52": [6.39, 4.96, 4.46], "O53": [9.78, 2.76, 7.99], "O54": [4.35, 0.2, 1.1], "O55": [0.27, 8.53, 0.69], "O56": [8.09, 8.78, 4.11], "O57": [0.87, 2.35, 6.02], "O58": [3.12, 9.42, 1.98], "O59": [6.9, 7.31, 2.19], "O60": [10.65, 0.44, 1.65], "O62": [2.24, 4.72, 4.42], "O65": [8.9, 5.65, 4.12], "O66": [6.27, 3.16, 10.91], "O67": [1.96, 4.85, 7.44], "O68": [7.98, 4.49, -0.3], "O69": [7.7, 11.27, 3.23], "O70": [1.92, 6.62, 2.5], "O72": [9.63, 1.14, 10.01], "O74": [10.32, 8.71, 8.79], "O75": [10.72, 3.58, 10.28], "O76": [2.28, 0.88, 11.37], "O78": [11.39, 2.22, 3.78], "O79": [10.92, 11.23, 4.9], "O80": [7.01, 8.23, 10.37], "O81": [8.02, 10.37, 0.35], "O83": [8.8, 1.73, 4.32], "O84": [1.89, 11.27, 5.54], "O85": [9.46, 3.38, 2.62], "O86": [7.98, 1.92, 0.8], "O87": [6.01, 2.46, 8.25], "O88": [11.35, 4.96, 3.58], "O89": [7.84, 4.38, 6.62], "O90": [2.08, 0.81, 2.93], "Si91": [3.32, 7.63, 6.07], "Si94": [11.06, 3.56, 2.9], "Si95": [9.4, 4.14, 7.13], "Si96": [10.52, 7.47, 1.37], "Si97": [7.25, 3.33, 0.56], "Si99": [3.46, 9.79, 9.09], "Si102": [2.86, 5.89, 3.58], "Si103": [0.56, 10.35, 5.04], "Si104": [3.78, 0.43, 11.04], "Si105": [8.39, 0.15, 10.19], "Si107": [10.58, 2.28, 9.38], "In108": [4.01, 4.63, 11.77]}}, {"charge": "−3", "unpaired_electrons": 0, "carriers": "on or beside the defect", "lowest_of_the_charges_tried_at_fermi_levels": "above 3.78 eV", "formation_energy_in_r2scan_ev": 13.29, "correction_included_in_hse06_ev": 0.52, "bonds_of_the_added_In": "O at 2.09 Å", "unpaired_electrons_tried_in_either_method": [0, 2], "starts": {"HSE06": 1, "r²SCAN": 39}, "largest_force_ev_per_angstrom": 0.048, "relaxed_positions_of_atoms_that_moved_over_0.15_angstrom": {"Hf2": [6.18, 5.68, 2.5], "Hf4": [8.12, 3.82, 4.48], "Hf5": [10.46, 5.47, 10.2], "Hf6": [1.59, 8.33, 2.35], "Hf8": [8.89, 8.76, 10.35], "Hf9": [7.0, 6.23, 10.26], "Hf10": [7.35, 0.35, 4.96], "Hf11": [2.48, 3.63, 6.02], "Hf12": [0.92, 1.44, 1.52], "Hf13": [2.53, 6.34, 8.6], "Hf14": [11.27, 7.35, 7.45], "Hf15": [5.98, 5.52, 6.56], "Hf17": [9.13, 1.29, 2.35], "Hf18": [5.06, 2.12, 6.55], "O21": [6.3, 5.76, 8.5], "O22": [6.99, 0.75, 10.02], "O23": [5.77, 9.68, 2.42], "O24": [10.94, 6.24, 11.96], "O25": [10.73, 7.32, 3.04], "O26": [0.47, 6.58, 8.91], "O27": [6.71, 7.19, 5.81], "O29": [9.95, 3.61, 5.69], "O30": [6.61, 2.2, 5.2], "O31": [6.94, 3.8, 2.1], "O33": [4.58, 4.04, 6.31], "O34": [4.92, 9.83, 8.22], "O35": [10.06, 5.37, 7.93], "O38": [9.32, 8.33, 1.0], "O39": [0.45, 3.36, 1.27], "O40": [8.55, 10.49, 9.19], "O42": [9.0, 6.8, 9.95], "O43": [3.24, 5.31, 9.99], "O44": [3.8, 10.4, 10.52], "O45": [4.48, 1.52, 10.1], "O47": [4.4, 5.97, 3.13], "O49": [3.1, 8.21, 9.2], "O50": [2.75, 7.32, 4.5], "O51": [5.91, 5.78, 11.83], "O52": [6.47, 4.9, 4.48], "O53": [9.82, 2.73, 7.98], "O54": [4.4, 0.1, 1.1], "O55": [0.44, 8.45, 0.76], "O56": [8.2, 8.83, 4.15], "O57": [0.91, 2.32, 6.0], "O58": [3.21, 9.3, 2.01], "O59": [7.13, 7.32, 2.18], "O60": [10.72, 0.45, 1.65], "O62": [2.43, 4.64, 4.32], "O65": [8.94, 5.65, 4.15], "O66": [6.36, 3.14, 10.88], "O67": [1.91, 4.91, 7.29], "O68": [8.03, 4.48, -0.29], "O69": [7.77, 11.29, 3.23], "O70": [2.01, 6.4, 2.28], "O71": [0.59, 1.78, 8.89], "O72": [9.68, 1.11, 10.01], "O74": [10.36, 8.71, 8.81], "O75": [10.75, 3.54, 10.28], "O76": [2.33, 0.83, 11.36], "O78": [11.4, 2.2, 3.78], "O79": [10.87, 11.26, 4.91], "O80": [7.04, 8.22, 10.41], "O81": [8.06, 10.36, 0.38], "O83": [8.84, 1.72, 4.36], "O85": [9.48, 3.4, 2.67], "O86": [8.08, 1.91, 0.81], "O87": [6.06, 2.4, 8.25], "O88": [11.4, 4.94, 3.66], "O89": [7.86, 4.36, 6.65], "O90": [2.1, 0.83, 2.93], "Si92": [7.65, 8.44, 5.6], "Si94": [11.08, 3.57, 2.92], "Si95": [9.42, 4.12, 7.15], "Si96": [10.63, 7.46, 1.4], "Si97": [7.3, 3.31, 0.58], "Si98": [5.99, 1.99, 9.8], "Si99": [3.49, 9.74, 9.08], "Si102": [2.88, 5.95, 3.56], "Si104": [3.83, 0.38, 11.04], "Si105": [8.43, 0.12, 10.22], "Si107": [10.63, 2.25, 9.37], "In108": [3.75, 4.38, 11.79]}}]}